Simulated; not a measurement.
{"formula": "VCr", "space_group": "Pm-3m", "property": "Bader charges", "method": {"name": "r²SCAN, with Bader's analysis of the density", "program": "our DFT code", "known_error": "In our tests on over 100 crystals, our DFT code's and VASP's mean charges of an element differed by 0.01 e in the median, and by about 0.3 e at most, in perchlorates, where our DFT code's match a calculation with all the electrons."}, "notes": ["A Bader charge is not an oxidation state: in a salt it's usually smaller, and in an alloy it also counts how the atoms share the space.", "Our own script averages the atoms' charges, and gives any maximum of the density on a bond between two like atoms of a non-metal or metalloid to those atoms.", "Electrons between the atoms, as in an electride, count as an atom's unless the density has a maximum there.", "The remaining notes are on the crystal's structure and ground state.", "r²SCAN puts the magnetic metals Cr, Fe and Co too low in energy beside many of their compounds, so one that has been made can seem unstable, most of all where that element is among its competing phases.", "r²SCAN can give a metal moments that are too large, or that the real one lacks, and can choose the wrong order."], "values": {"mean_charges_e": {"V": 0.45, "Cr": -0.45}, "mean_basin_volumes_Å3": {"V": 11.5, "Cr": 14.0}}, "structure": {"cell": {"a": 2.943}, "sites": [["V", "1a", 0, 0, 0], ["Cr", "1b", 0.5, 0.5, 0.5]], "relaxed_in": "r²SCAN", "starting_structure": "a calculated one from the Open Quantum Materials Database"}, "ground_state": {"method": "r²SCAN", "program": "our DFT code", "energy_above_hull_meV_per_atom": 29, "magnetic_order": "ferrimagnetic"}, "run_times": {"this_property": ["Our DFT code, r²SCAN single point with Bader charges (2 atoms, 8,192 k-points, spin-polarised): 26 s on 4 vCPUs (Intel Xeon)."]}}